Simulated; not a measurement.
{"formula": "Li2NbF6", "space_group": "P-31m", "property": "magnetic ground state among collinear orders", "method": {"name": "r²SCAN", "program": "dft", "known_error": "On insulators without a U in our tests, it told rightly whether a magnet has a net moment or is an antiferromagnet in 124 of 135, missed measured ordered moments by 0.4 μB on average, and gave an order to 9 of 22 that really have none. Its competing phases and elements may have used one too. Put on one zero, their energies agreed within 0.13 meV per atom in nine of ten, but about one magnetic run in fifty ended in another state."}, "notes": ["The moments are spins alone, and a site's is that within a sphere whose radius is about 0.4 of its atom's shortest bond. That holds only a third to three quarters of a 4d or 5d ion's spin."], "caution": "Some of these results are doubtful; see the notes after them.", "structure": {"cell": {"a": 4.914, "c": 4.628}, "sites": [["Li", "2c", "1/3", "2/3", 0], ["Nb", "1b", 0, 0, 0.5], ["F", "6k", 0.3251, 0, 0.2429]], "relaxed_in": "r²SCAN", "starting_structure": "a measured one from the Crystallography Open Database"}, "values": {"magnetic_order": "antiferromagnetic", "kind_of_order_is_decided_in_this_method": false, "net_moment_μB_per_formula_unit": 0.0, "site_moments_μB": {"Nb": [0.5, -0.5]}, "list_of_orders_from_another_structure_or_filling": [{"order": "the ground state's order (spins opposed in half of the Nb–Nb pairs at 4.62 Å and 2/3 at 4.91 Å)", "energy_meV_per_magnetic_atom": -151}, {"order": "spins opposed in all of the Nb–Nb pairs at 4.62 Å and 2/3 at 4.91 Å", "energy_meV_per_magnetic_atom": -142}, {"order": "spins opposed in none of the Nb–Nb pairs at 4.62 Å and 2/3 at 4.91 Å", "energy_meV_per_magnetic_atom": -142}, {"order": "parallel spins", "energy_meV_per_magnetic_atom": 0}]}, "ground_state": {"method": "r²SCAN", "program": "dft", "energy_above_hull_meV_per_atom": 2}, "notes_on_the_results": {"notes": ["By their coarse meshes of k-points, the list's energies can be several meV off.", "The magnetic order is undecided, since the lowest states are too close to rank with confidence. One of them has a net moment of 1.0 μB per formula unit, and the values are for another. Spins are opposed in half of the Nb–Nb pairs at 4.63 Å and in 2/3 at 4.91 Å.", "This is the lowest state found from 12 collinear starts. The list's distances and energies, per Nb, are from rougher runs with fewer k-points, on the structure to which parallel spins first relaxed. With the two compared states relaxed and with the full k-points, this state lies 0.3 meV per Nb below parallel spins. The list leaves out further states, from −142 up. In the list, the state at 0 is a metal.", "Parallel spins gain 182 meV per Nb on leaving the crystal's symmetry, under which the electrons share a degenerate level's orbitals equally. That comes from filling some of those orbitals rather than others, together with the distortion, and mostly from the filling if the atoms hardly move. The comparison of the orders allows for it.", "In its magnetic order, a distortion strains the crystal by up to 1.5% and shifts atoms by up to 0.02 Å, which is averaged out in the structure that is given. Before that averaging, Nb has 6 F (4 at 1.98 and 2 at 2.02 Å).", "The list is from before parallel spins gained 182 meV per Nb, so its differences hold much of that gain, and aren't couplings of the spins.", "Without a U, the gap in r²SCAN of a compound with moments on an open d shell can be several times too narrow."]}}